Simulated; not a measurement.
{"formula": "Li2GeO3", "space_group": "Cmc2_1", "property": "relaxed structure and ground state", "method": {"name": "SCAN", "program": "VASP 6.6.1", "in_general": "The crystal is relaxed with density functional theory in VASP, a plane-wave PAW code, using SCAN, a meta-GGA functional, with spin. DFT starts from a learned potential's guess (PET-MAD or PET-OMat) where that lies near the starting structure, and from the starting structure too where the guess goes far. A few collinear magnetic orders are tried wherever a moment survives, and the relaxation keeps the starting symmetry unless such an order lowers it. All this is at 0 K, for perfectly ordered crystals, without zero-point energy, spin–orbit coupling, a Hubbard U or long-range dispersion forces. VASP gives the energies, forces and stresses, and our own optimiser moves the atoms and the cell, with the stress corrected for the finite cutoff."}, "structure": {"cell": {"a": 9.579, "b": 5.446, "c": 4.85}, "sites": [["Li", "8b", 0.175, 0.1587, 0], ["Ge", "4a", 0, 0.3207, 0.4921], ["O", "4a", 0, 0.3644, 0.8641], ["O", "8b", 0.1536, 0.1809, 0.3978]], "relaxed_in": "SCAN", "starting_structure": "a measured one from the Crystallography Open Database", "before_relaxation": {"space_group": "Cmc2_1", "cell": {"a": 9.634, "b": 5.481, "c": 4.843}, "sites": [["Li", "8b", 0.1758, 0.156, 0], ["Ge", "4a", 0, 0.3218, 0.4847], ["O", "4a", 0, 0.3685, 0.855], ["O", "8b", 0.1522, 0.1827, 0.3933]]}}, "values": {"volume_Å3_per_atom": 10.54, "density_g_per_cm3": 3.53, "formation_energy_eV_per_atom": -2.132, "band_gap_eV": 4.29, "least_direct_gap_eV": 4.38, "magnetic_order": "none"}, "measured": ["Measured at an unlisted temperature: a = 9.634 Å, b = 5.481 Å and c = 4.843 Å (Zeitschrift für Kristallographie 154, 77, 1981; COD 8103600). The relaxed volume is 1.1% smaller. In the measured cell, the relaxed fractional coordinates put every atom within 0.04 Å of its measured place."], "notes_on_the_results": {"notes": ["Relaxed Li₂GeO₃: space group Cmc2_1, 12 atoms in the primitive cell, 10.54 Å³ per atom, 3.53 g/cm³", "Neighbours: Li has 4 O at 1.92 to 2.12 Å [LiO₄ tetrahedron, uneven bonds, angles 101 to 117°]. Ge has 4 O (2 at 1.72 and 2 at 1.82 Å) [GeO₄ tetrahedron, angles 102 to 118°]. O1 has 2 Ge at 1.82 Å (117° apart) and 2 Li at 2.12 Å. O2 has 1 Ge at 1.72 Å and 3 Li (1 at 1.92, 1 at 1.93 and 1 at 1.94 Å). The shortest Li–Li distance is 2.98 Å, Li–Ge 3.05 Å and Ge–Ge 3.11 Å.", "Formation energy: −2.132 eV per atom, from bcc Li (space group Im-3m), Ge (space group Fd-3m) and O₂ molecules.", "Magnetism: no moments survive from a start with parallel spins.", "Band gap (SCAN): 4.29 eV, indirect, from the zone-boundary point k = (0, 0, 0.5) to Γ. The least direct gap is 4.38 eV, at Γ. Here k is in the reciprocal axes of the conventional cell."]}, "run_times": {"this_calculation": ["VASP, SCAN single point, 2 runs (12 atoms): 4.9 min (144 k-points) and 5.4 min (48 k-points, spin-polarised, light settings) on 4 vCPUs (AMD EPYC).", "The learned potential PET-OMat, finite-difference Hessian to precondition DFT's relaxation (12 atoms): 10 s on 4 vCPUs (AMD EPYC).", "VASP, SCAN relaxation (12 atoms, 48 k-points, 3 steps): 2.6 min on 16 vCPUs (Intel Xeon).", "VASP, SCAN single point with band energies (12 atoms, 96 k-points, bands at 135 k-points): 3.6 min on 16 vCPUs (AMD EPYC).", "Together these used 2.3 vCPU-hours."]}}